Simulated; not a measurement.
{"formula": "Zr3MnGa3Ge2", "space_group": "P-62m", "property": "electric field gradients and quadrupole couplings", "method": {"name": "r²SCAN", "program": "dft", "known_error": "In our tests on 74 crystals, none a known magnet or with a U, 83 quadrupole couplings lay typically 10% from the measured ones, but small ones can be far off, and in four salts with nearly degenerate d orbitals Fe's Mössbauer splittings were mostly 1.6 to 3 times too large."}, "notes": ["The gradients are for atoms at rest. Vzz is the tensor's principal value of largest size. A coupling is the size of eQVzz/h, for the isotope's tabulated quadrupole moment Q (Stone, IAEA, INDC(NDS)-0833, 2021).", "The remaining notes are on the crystal's structure and ground state.", "r²SCAN can give a metal moments that are too large, or that the real one lacks, and can choose the wrong order."], "caution": "Some of these results are doubtful; see the notes after them.", "values": {"sites": {"Zr": {"Vzz_1e21_V_per_m2": 2.36, "asymmetry": 0.59, "isotope": "91Zr", "quadrupole_coupling_size_MHz": 10.0, "highest_NQR_line_MHz": 2.84}, "Mn": {"Vzz_1e21_V_per_m2": 1.69, "asymmetry": 0.19, "isotope": "55Mn", "quadrupole_coupling_size_MHz": 13.5, "highest_NQR_line_MHz": 4.01}, "Ga": {"Vzz_1e21_V_per_m2": -9.41, "asymmetry": 0.03, "Vzz_axis": "along c", "isotope": "69Ga", "quadrupole_coupling_size_MHz": 38.9, "highest_NQR_line_MHz": 19.5}, "Ge": {"Vzz_1e21_V_per_m2": -7.23, "asymmetry": 0.02, "isotope": "73Ge", "quadrupole_coupling_size_MHz": 34.2, "highest_NQR_line_MHz": 5.71}}}, "structure": {"cell": {"a": 6.697, "c": 3.969}, "sites": [["Zr", "3f", 0.3964, 0, 0], ["Mn", "1a", 0, 0, 0], ["Ga", "3g", 0.7656, 0, 0.5], ["Ge", "2d", "1/3", "2/3", 0.5]], "relaxed_in": "r²SCAN", "starting_structure": "a calculated one from the Alexandria database"}, "ground_state": {"method": "r²SCAN", "program": "dft", "energy_above_hull_meV_per_atom": 153, "magnetic_order": "antiferromagnetic"}, "notes_on_the_results": {"notes": ["By Löwdin's projections, Ga's p orbital along the axis of Vzz holds 0.96 electrons, and the two across it 0.70 each on average. These counts move charge from anions to cations, so they compare only between sites with like neighbours, and to about 0.03 electron. In our tests such counts followed large changes of a gradient, but not always those of about 10%.", "At Zr, Mn and Ge, a coarser mesh of k-points may change the gradient by up to a quarter, or by 0.04 × 10²¹ V/m² where it is small.", "The gradients are those of the magnetic state, whose order, uneven filling of the orbitals or slight distortion can give a site a gradient or an asymmetry that the structure's symmetry forbids. Where it makes a site's atoms differ, the largest is given. Vzz runs from +2.18 to +2.36 at Zr. An NQR line leaves out the hyperfine field of that order, which would split it."]}, "run_times": {"this_property": ["r²SCAN single point with electric field gradients, 2 runs (18 atoms, spin-polarised): 69 s (300 k-points) and 5.2 min (600 k-points) on 16 vCPUs.", "r²SCAN single point (18 atoms, 300 k-points, spin-polarised): 3.0 min on 16 vCPUs (Intel Xeon).", "Together these used 2.5 vCPU-hours."]}}